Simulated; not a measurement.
{"formula": "AgBiCoF6", "space_group": "P-31c", "property": "magnetic ordering temperature, exchange couplings and magnons", "method": {"name": "r²SCAN+U (U = 2.3 eV on Co) fit to collinear orders' energies, with a classical Monte Carlo", "program": "The DFT code and UppASD 6.0.2", "known_error": "On oxides and fluorides with a U it was mostly too low, and came within a quarter of the measured ordering temperature for 7 of 9 in our first test but only 1 of 11 in a second, where it gave 0.1 to 2 times the measured one, and it was far too high for a ferromagnetic iodide."}, "notes": ["These values belong to the calculated collinear order, which may well not be the real one, and another order would have others.", "The couplings are from the energies of collinear orders, with the relaxed crystal held. 11 runs were made, in cells of up to 36 atoms. The k-meshes have 24 to 48 points.", "The model leaves out anisotropy, which can hold a collinear order against a small gain.", "The Curie–Weiss temperature is much rougher than an ordering temperature, and can have the wrong sign where couplings compete.", "A coupling's neighbours are the number of such pairs that an atom of its first site has, on average.", "With the same couplings, quantum spins S would have mean-field and Curie–Weiss temperatures (S + 1)/S times as large as these classical ones.", "With a U the couplings and magnons may still be too strong. Classical spins order too low, which can hide that in the temperature.", "The values leave out spin–orbit coupling.", "The remaining notes are on the crystal's structure and ground state.", "In our tests on five chlorides and bromides, the gap in r²SCAN with a U was up to 1.5 eV too narrow. We have tested no fluoride, whose gap may be several eV too narrow.", "With spin–orbit coupling a gap in r²SCAN+U is usually too narrow, so it needn't be nearer the real one than the gap without.", "r²SCAN+U can choose the wrong magnetic order, or give one to a crystal that really has none."], "caution": "Some of these results are doubtful; see the notes after them.", "values": {"neel_temperature_K": null, "mean_field_temperature_K": null, "curie_weiss_temperature_K": -1.6, "model_keeps_the_order": false, "magnon_bandwidth_meV": null, "mean_spins_with_what_they_induce_μB": {"Co": 3.0}, "chief_couplings": [{"pair": "Co–Co", "distance_Å": 5.74, "neighbours": 6, "spins": "opposed", "J_meV": -0.02}, {"pair": "Co–Co", "distance_Å": 5.86, "neighbours": 6, "spins": "parallel", "J_meV": -0.05}, {"pair": "Co–Co", "distance_Å": 8.21, "neighbours": 6, "spins": "opposed", "J_meV": 0.0}]}, "structure": {"cell": {"a": 5.863, "c": 9.275}, "sites": [["Ag", "2b", 0, 0, 0], ["Bi", "2c", "1/3", "2/3", 0.25], ["Co", "2d", "2/3", "1/3", 0.25], ["F", "12i", 0.029, 0.376, 0.6341]], "relaxed_in": "r²SCAN+U (U = 2.3 eV on Co)", "starting_structure": "a calculated one from the Alexandria database"}, "ground_state": {"method": "r²SCAN+U", "program": "dft", "energy_above_hull_meV_per_atom": 97, "magnetic_order": "antiferromagnetic", "kind_of_order_is_decided_in_this_method": false}, "notes_on_the_results": {"notes": ["They are fitted to E = −Σ J e·e over pairs of unit vectors, so a positive J favours parallel spins. There are 4 couplings, out to 9.3 Å, which take in those of longer bonds. Of the couplings, 1 is too small to tell from none, and taken as none. The fit misses the energies by 0.00 meV per spin, where those energies span 0.28 meV per spin. One of the orders lies 0.18 meV per spin below the calculated order.", "All of one atom's couplings add up to: Co −0.20 meV. In such a sum each counts as positive where it favours this order. In the model, parallel spins lie 0.10 meV per spin above this order, with the structure held.", "Cooled in UppASD, the model ends in a spiral or canted state, 0.18 meV per spin below this order. In that state the Co–Co pairs at 5.74 Å that are opposed in this order have a mean cosine of −0.18, and the Co–Co pairs at 5.86 Å that are parallel in this order have a mean cosine of −0.46.", "In a classical Monte Carlo (UppASD) the cooled state orders at 0.22 K, against 0.63 K in mean field. Since that state isn't the collinear order that was calculated, neither of its temperatures is given as a value.", "The remaining notes are on the crystal's structure and ground state.", "The magnetic order is undecided, since the lowest states are too close to rank with confidence."]}, "run_times": {"this_property": ["r²SCAN+U single point, 2 runs (18 atoms, 48 k-points, spin-polarised): 18 to 24 s each on 4 vCPUs (AMD EPYC).", "r²SCAN+U single point, 9 runs (36 atoms, spin-polarised): from 15 s (32 k-points) to 27 s (24 k-points) on 16 vCPUs (AMD EPYC), summing to 2.9 min.", "UppASD, classical Heisenberg Monte Carlo temperature scan with the model's ground state (2 spins and 18 couplings per cell, supercells of some thousands of spins): 32 s on 16 vCPUs (AMD EPYC).", "Together these used 58 vCPU-minutes."]}}